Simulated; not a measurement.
{"formula": "RhIr", "space_group": "I4_1/amd", "property": "plasma frequency and Fermi velocity", "method": {"name": "r²SCAN", "program": "The DFT code and BoltzTraP2 26.3.1", "known_error": "In our tests on 28 metals, its plasma frequencies missed the measured ones by 13% in the median and were mostly too high, most of all in the magnets Fe and FeSn, at 1.7 and 2.6 times the measured."}, "notes": ["BoltzTraP2 interpolated the bands from 16913 irreducible k-points. The sums over the Fermi surface are at 300 K, without spin–orbit coupling. The plasma frequency is Drude's, unscreened. All electrons are taken to have one mean free path λ, which isn't calculated. Correlations that make electrons heavier are left out."], "values": {"plasma_frequency_eV": 8.62, "rms_fermi_velocity_1e5_m_per_s": 6.19, "resistivity_times_mean_free_path_1e-16_ohm_m2": 4.37, "lowest_plasma_frequency_eV": 7.92, "highest_plasma_frequency_eV": 8.95, "resistivity_times_mean_free_path_along_best_axis_1e-16_ohm_m2": 4.14, "resistivity_times_mean_free_path_along_worst_axis_1e-16_ohm_m2": 4.93}, "structure": {"origin_choice": 2, "cell": {"a": 3.819, "c": 7.642}, "sites": [["Rh", "4a", 0, 0.75, 0.125], ["Ir", "4b", 0, 0.25, 0.375]], "relaxed_in": "r²SCAN", "starting_structure": "a calculated one from the Alexandria database"}, "ground_state": {"method": "r²SCAN", "program": "dft", "energy_above_hull_meV_per_atom": 0, "magnetic_order": "none"}, "notes_on_the_results": {"notes": ["The plasma frequency is 8.95 eV in the ab plane and 7.92 along c, with a root mean square of 8.62. On their own k-mesh, these sums have 1.03 states per eV and atom at the Fermi level.", "The resistivity times λ is 4.14 × 10⁻¹⁶ Ω m² in the ab plane and 4.93 along c, with a harmonic mean of 4.37."]}, "run_times": {"this_property": ["r²SCAN single point with band energies, 10 runs (4 atoms, 800 k-points): from 8 s (bands at 163 k-points) to 28 s (bands at 1,020 k-points) on 4 vCPUs (Intel Xeon), summing to 3.0 min.", "r²SCAN single point with band energies, 12 runs (4 atoms, 800 k-points): from 5 s (bands at 1,879 k-points) to 19 s (bands at 1,839 k-points) on 16 vCPUs, summing to 2.5 min.", "BoltzTraP2, band interpolation and Boltzmann transport, 4 runs (4 atoms, 8 bands): from 13 s (163 irreducible k-points) to 46 s (2,041 irreducible k-points) on 4 vCPUs (AMD EPYC), summing to 91 s.", "BoltzTraP2, band interpolation and Boltzmann transport, 2 runs (4 atoms, 8 bands): 3.1 min (5,517 irreducible k-points) and 26 min (16,913 irreducible k-points) on 32 vCPUs.", "Together these used 17 vCPU-hours."]}}